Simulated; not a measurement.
{"formula": "CdZnTe2", "space_group": "Cm", "property": "point defect", "of": {"defect": "Zn on Cd's site", "site": ["Cd", "2a", 0, 0, 0]}, "method": {"name": "HSE06 supercell at one k-point, with the atoms held where r²SCAN+rVV10 left them after a search in PBEsol, and corrected for its size", "program": "VASP 6.6.1, with our DFT code for the band gap and the permittivities, and pydefect 0.10.1 for the correction", "known_error": "This sort of defect wasn't checked systematically, but donors' levels deeper than 0.1 eV were 0.3 eV from measured ones on average, and anion vacancies' 0.5 eV."}, "notes": ["Charges from +2 to −2 were calculated, in a supercell of 48 atoms whose images lie 11.8 Å apart. There, at one mean-value k-point, away from Γ, VASP relaxed 13 defect structures with PBEsol, and then, with r²SCAN+rVV10, the best at each charge that the defect held. A relaxation stops, often at its first step in the second functional, once it is predicted to gain under 4 meV more in the first or 8 meV in the second, and that gain is counted. One that runs out of steps may have up to 50 meV left. The size correction (after Kumagai and Oba) uses a static permittivity of 10.5 to 10.6 by axis. Of two sites it is on the one that is lowest at a charge of 0, by 0.00 eV in PBEsol. Its other charges were started only there, and on another site its levels may differ.", "An electron that might trap itself beside it wasn't sought. Only the nearest neighbours are listed, so longer bonds may be left out.", "The remaining notes are on the crystal's structure and ground state.", "The gap in r²SCAN+rVV10 is typically 20 to 30% too narrow, by our tests.", "With spin–orbit coupling a gap in r²SCAN+rVV10 is usually too narrow, so it needn't be nearer the real one than the gap without."], "caution": "Some of these results are doubtful; see the notes after them.", "structure": {"cell": {"a": 14.74, "b": 4.433, "c": 7.747, "beta": 99.74}, "sites": [["Cd", "2a", 0, 0, 0], ["Cd", "2a", 0.2449, 0, 0.7371], ["Zn", "2a", 0.4938, 0, 0.4858], ["Zn", "2a", 0.7488, 0, 0.2468], ["Te", "2a", 0.1938, 0, 0.0712], ["Te", "2a", 0.4383, 0, 0.7911], ["Te", "2a", 0.6753, 0, 0.5347], ["Te", "2a", 0.9306, 0, 0.3174]], "relaxed_in": "r²SCAN+rVV10", "starting_structure": "a calculated one from the Alexandria database"}, "values": {"host_band_gap_eV": 1.83, "stable_charges": [0], "transition_levels": []}, "ground_state": {"method": "r²SCAN+rVV10", "program": "our DFT code", "energy_above_hull_meV_per_atom": 8, "magnetic_order": "none"}, "notes_on_the_results": {"notes": ["VASP then ran HSE06 on one of the defect's structures and on the perfect cell, with the atoms held. Those are the states that were stable in r²SCAN or might become so, and the hybrid hasn't tested any other charge. The valence-band top is the perfect cell's highest level, moved by r²SCAN's step from its k-point to the true top, and the gap of 1.8 eV is HSE06's by our DFT code. These values leave out spin–orbit coupling, which narrows the ground state's gap by 0.25 eV.", "The defect is neutral at every Fermi level, with no level found in the gap. No positive state was found to be stable in the gap. No negative state was found to be stable in the gap.", "Counting from the valence-band top, the study from r²SCAN+rVV10's energies, in the same gap, has no level in the gap.", "At a charge of 0, it has 4 Te at 2.67 Å, where Cd had 4 Te at 2.81 Å.", "Another form of this crystal is 4 meV per atom lower, so this one may be unstable to a distortion that this supercell can't hold."]}, "run_times": {"this_property": ["Our DFT code, r²SCAN single point, 2 runs (8 atoms): 8 s (36 k-points) and 20 s (160 k-points) on 4 vCPUs (AMD EPYC).", "Our DFT code, r²SCAN single point with band energies, 3 runs (8 atoms): from 9 s (36 k-points, bands at 11 k-points) to 29 s (36 k-points, bands at 100 k-points) on 4 vCPUs (AMD EPYC), summing to 56 s.", "Our DFT code, HSE06 single point (8 atoms, 72 k-points): 2.2 min on 16 vCPUs (AMD EPYC).", "Our DFT code, r²SCAN DFPT Γ-point phonons, permittivity and Born charges with their ground state (8 atoms, 96 k-points, 432-point k-mesh for the density and further k-points of its own for the field's response): 3.7 min on 16 vCPUs (AMD EPYC).", "pydefect, finite-size charge corrections, 11 runs: 2 to 3 s each on 4 vCPUs, summing to 27 s.", "Its runs, timed or not, include those on the perfect crystal, and the semilocal search for the defect's structures."]}}